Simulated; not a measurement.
{"formula": "SrMgSi", "space_group": "Pnma", "property": "point defect", "of": {"defect": "Li on Mg's site"}, "method": {"name": "HSE06 supercell at one k-point, with the atoms held where r²SCAN left them after a search in PBEsol, and corrected for its size", "program": "VASP 6.6.1, with our DFT code for the band gap and the permittivities, and pydefect 0.10.1 for the correction"}, "notes": ["Charges from +1 to −1 were calculated, in a supercell of 48 atoms whose images lie 11.5 Å apart. There, at one mean-value k-point, away from Γ, VASP relaxed eight defect structures with PBEsol, and then, with r²SCAN, the best at each charge that the defect held. A relaxation stops, often at its first step in the second functional, once it is predicted to gain under 4 meV more in the first or 8 meV in the second, and that gain is counted. One that runs out of steps may have up to 50 meV left. The size correction (after Kumagai and Oba) uses a static permittivity of 24 to 30 by axis, from our DFT code's perturbation theory with r²SCAN. That functional gives this crystal a direct gap of only 0.27 eV, so the permittivity is a rough one, from a coarse k-mesh that avoids the points of high symmetry.", "Only the nearest neighbours are listed, so longer bonds may be left out.", "A shallow level's depth isn't the hybrid's own, since the model takes its mass and permittivity from the study in r²SCAN.", "The remaining notes are on the crystal's structure and ground state.", "A real form can lie above another if it is made at high pressure or temperature. DFT can also misrank two forms, as r²SCAN puts rutile above anatase, and hcp Co above bcc."], "caution": "Some of these results are doubtful; see the notes after them.", "structure": {"cell": {"a": 7.82, "b": 4.597, "c": 8.476}, "sites": [["Sr", "4c", 0.0139, 0.25, 0.1843], ["Mg", "4c", 0.1427, 0.25, 0.5646], ["Si", "4c", 0.2824, 0.25, 0.8923]], "relaxed_in": "r²SCAN", "starting_structure": "a calculated one from the Materials Project"}, "values": {"host_band_gap_eV": 0.35, "stable_charges": [0, -1], "transition_levels": [{"charges": "0/-1", "above_valence_band_eV": 0.0, "below_conduction_band_eV": 0.35, "kind": "shallow acceptor"}]}, "ground_state": {"method": "r²SCAN", "program": "our DFT code", "energy_above_hull_meV_per_atom": 12, "magnetic_order": "none"}, "notes_on_the_results": {"notes": ["VASP then ran HSE06 on two of the defect's structures and on the perfect cell, with the atoms held. Those are the states that were stable in r²SCAN or might become so, and the hybrid hasn't tested any other charge. The valence-band top is the perfect cell's highest level, moved by r²SCAN's step from its k-point to the true top, and the gap of 0.4 eV is HSE06's by our DFT code.", "As the Fermi level rises through the gap, the defect's charge goes from 0 to −1. (0/−1) is shallow: no deeper state of its hole was found, and a hydrogen-like model with a calculated band mass of 0.37 free-electron masses binds it by under 0.01 eV. No positive state was found to be stable in the gap.", "Counting from the valence-band top, the study from r²SCAN's energies, in the same gap, has (0/−1) shallow, under 0.01 eV from the valence-band top by a hydrogen-like model.", "At a charge of −1, it has 4 Si at 2.80 to 3.08 Å, 3 Sr at 3.29 Å and 2 Mg at 3.34 to 3.37 Å, where Mg had 4 Si at 2.79 to 2.98 Å, 3 Sr at 3.37 Å and 2 Mg at 3.39 Å.", "In HSE06 some of the charge is in a band at a charge of 0, so that state is left out.", "These further numbers aren't settled. A state at a charge of 0 isn't counted, since some of the charge is in a band. If it is counted, then by HSE06's own states, at 0 and −1, (0/−1) lies 0.03 eV inside the valence band. The energy of so spread a hole depends on the cell. At its one k-point, the perfect crystal's highest filled level lies 0.29 eV below the valence-band top, and the hole gains up to 0.11 eV by exchange with itself.", "The remaining notes are on the crystal's structure and ground state.", "The crystal lies 12 meV per atom above another structure of this formula, one built by analogy with a form of BaMgSi, in space group P4/nmm.", "In r²SCAN, a gap as narrow as this crystal's is often half the real one, or less."], "on_the_method": {"known_error": "Only two deep acceptors' levels were checked, which were 0.06 and 0.13 eV deeper than measured."}}, "run_times": {"this_property": ["Our DFT code, r²SCAN single point (12 atoms, 45 k-points): 5 s on 4 vCPUs (AMD EPYC).", "Our DFT code, HSE06 single point with band energies, 2 runs (12 atoms, 54 k-points, bands at 4 k-points): 80 to 91 s each on 16 vCPUs (Intel Xeon).", "Our DFT code, r²SCAN single point with band energies (12 atoms, 72 k-points, bands at 4 k-points): 7 s on 4 vCPUs (AMD EPYC).", "Our DFT code, r²SCAN DFPT permittivity and Born charges with their ground state (12 atoms, 45 k-points): 98 s on 16 vCPUs (Intel Xeon).", "Our DFT code, r²SCAN DFPT Γ-point phonons with their ground state (12 atoms, 45 k-points): 7.0 min on 16 vCPUs (Intel Xeon).", "pydefect, finite-size charge corrections, 8 runs: 2 to 3 s each on 4 vCPUs (AMD EPYC), summing to 20 s.", "Its runs, timed or not, include those on the perfect crystal, and the semilocal search for the defect's structures."]}}